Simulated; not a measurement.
{"formula": "Ru2AlSi", "space_group": "P4/mmm", "property": "optical response and colour of a metal", "method": {"name": "r²SCAN", "program": "dft", "known_error": "In our tests on 21 metals, its reflectance near 633 nm missed the measured one by 4 percentage points in the median, but by 19 to 28 in copper, TiN and AuAl₂, and in an earlier test by 38 in VN."}, "notes": ["The spectrum is that of independent particles, without local fields or spin–orbit coupling. The free electrons' damping isn't calculated, but taken as 0.1 eV. The transitions between bands are smeared by 0.1 eV, and their lifetimes, which would smooth peaks and dips, are left out.", "A reflectance is a flat surface's at normal incidence, and the colour is that of its mirror reflection in daylight. They and ε are means over polarisations. The film is free-standing and has that mean ε, and the sunlight is AM1.5G. The sphere is far smaller than the wavelength, and a value for a range is a mean over photon energy. The dip is the lowest clear local minimum from 390 to 750 nm, and its place is only rough.", "The lowest plasmon is taken as the first energy at which ε₁ rises through zero with an ε₂ under 2, or under 5 if that zero is sharp. The strongest peak of energy loss can lie far higher."], "structure": {"cell": {"a": 2.934, "c": 5.906}, "sites": [["Ru", "2g", 0, 0, 0.2628], ["Al", "1c", 0.5, 0.5, 0], ["Si", "1d", 0.5, 0.5, 0.5]], "relaxed_in": "r²SCAN", "starting_structure": "a calculated one from the Open Quantum Materials Database"}, "values": {"unscreened_plasma_energy_of_free_electrons_eV": 6.65, "least_unscreened_plasma_energy_over_polarisations_eV": 6.39, "polarisation_of_plasmon_and_onset": "none, as they are those of the mean ε", "lowest_plasmon_eV": 1.73, "interband_onset_eV": null, "width_of_clear_window_above_plasmon_eV": 0.0, "reflectance_percent": {"450 nm": 38, "550 nm": 31, "633 nm": 21, "650 nm": 19}, "permittivity_at_633_nm": {"ε1": 4.6, "ε2": 3.9}, "dip_in_reflectance": {"wavelength_nm": 680, "reflectance_percent": 17}, "interband_ε2": {"0.5 eV": 17, "0.75 eV": 4.4, "1 eV": 2.2, "1.25 eV": 1.5, "1.5 eV": 1.2, "2 eV": 3.6, "3 eV": 13, "5 eV": 7.4}, "colour_CIELAB": {"L*": 61, "a*": -7, "b*": -11, "C*": 13}, "sunlight_absorbed_by_an_opaque_piece_percent": 43, "daylight_through_a_10_nm_film_percent": 51, "width_of_hyperbolic_range_eV": 0.0, "absorption_of_a_small_sphere_in_water_um2_per_um3": {"400 to 700 nm": 11, "700 to 1350 nm": 17}, "mean_interband_ε2_from_800_to_2500_nm": 3.6}, "ground_state": {"method": "r²SCAN", "program": "dft", "energy_above_hull_meV_per_atom": 0, "magnetic_order": "none"}, "notes_on_the_results": {"notes": ["The free electrons' plasma energy is 6.65 eV (6.8 across c and 6.4 along c). With the transitions between bands, the lowest plasmon lies at 1.73 eV, where the mean ε₁ rises through zero and ε₂, with the free electrons' part, is 2.8. With such a loss a zero counts only if its width is under a fifth of its energy, and this one's width is 0.24 eV, which depends on the assumed damping. By axis, the lowest plasmons are: 1.73 eV across c and 1.72 eV along c.", "Up to 8 eV, the mean ε₂ of the transitions between bands has local peaks of 16 at 3.2 eV and 15 at 4.2 eV. It is already over 1 at 0.3 eV, the lowest energy that is looked at, so no onset is given. It is over 1 at the plasmon, so no clear window, in which it would stay under 1, opens there.", "Between 0.5 and 5 eV, a small sphere of it in water absorbs with its most prominent peak at 1.60 eV, where its cross-section for each volume is 70 μm² per μm³ and ε is −3.6 + 2.2i for the polarisation that absorbs most. The sphere's plasmon needs ε₁ near −3.5 and a small ε₂.", "From 4.30 eV to 4.72 eV, ε₁ is negative for one polarisation and positive for another. But to count as hyperbolic it has to be larger in size than ε₂ in both, and no such range is 0.05 eV wide. Within that stretch it comes nearest at 4.44 eV, where ε is 1.4 + 12i across c and −1.3 + 12i along c."]}, "run_times": {"this_property": ["r²SCAN single point with independent-particle optics (4 atoms, 1,152 k-points, 27 empty bands): 3.5 min on 4 vCPUs (AMD EPYC)."]}}